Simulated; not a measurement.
{"series": "On ZnF₂(110), AlCl(CH₃)₂ hands one Cl after another to one Zn atom", "what_changes": "the number that the atom has already", "about": "These values are gathered from the members' own records, and the series may have further members that aren't given here. A pair of members is compared in the methods that have both. The methods disagree on it if two put it in opposite orders, each by more than any stated margin, and it's otherwise too close to tell if one is within that margin. Signs are counted likewise. A percentage is null where the mean size is within the margin. Agreement between methods doesn't show that they're right.", "quantities": [{"quantity": "the reaction energy, in eV", "methods_and_checks": ["A model of a step in thermal atomic layer etching. Materials and reagents are varied systematically, so this pair needn't be a known or workable etch. A star marks what is bound to the surface. Each gas is the one written molecule, though some would condense or form dimers, as those of Al and Ga do strongly. Plane-wave PAW DFT on slabs in the DFT code, with no zero-point terms. A learned potential proposed the structures, r²SCAN+rVV10 converged them, and any other method is a single point on those. This sort missed our check against the temperatures at which chlorosilanes begin to exchange Cl for F on fluoride powders, which tests only an order. Over 14 cases, the path's highest point over the free reagent in r²SCAN+rVV10 put 16 of 22 like pairs (73%) in the measured order, where the mark was 75% and chance gives 50%. No other reagent or sort of surface was tested. Si(CH₃)₄, which doesn't react, lay above SiCl₄ on 5 of the 5 fluorides that have both values, where the mark was 5 of 6. No single step's measured barrier was found. RPBE has no dispersion term, so can put a state that dispersion binds, as it does a large adsorbed molecule, far too high. The methods' agreement is therefore also counted without it. A search with twice the effort and another seed led DFT to a highest saddle or a product over 0.1 eV lower in 8 of 28 repeated cases (by up to 1.19 eV), and to another sort of outcome in 3. On bare oxides alone, it found a lower one in 4 of 7. "], "members": [{"member": "0", "note": "F* + AlCl(CH₃)₂ → Cl* + AlF(CH₃)₂. The surface after is in the lowest form that was found with the ligand on that atom, and not the path's own. Its own record lists a doubt.", "r²SCAN+rVV10": -0.47, "rev-vdW-DF2": -0.53, "RPBE": -0.29, "HSE06-D3(BJ)": -0.45, "ωB97M-V": -0.5}, {"member": "1", "note": "F* + AlCl(CH₃)₂ → Cl* + AlF(CH₃)₂. The forms with several ligands are from one search alone. The surface after is in the lowest form that was found with the ligand on that atom, and not the path's own. Its own record lists a doubt.", "r²SCAN+rVV10": -0.52, "rev-vdW-DF2": -0.5, "RPBE": -0.18, "HSE06-D3(BJ)": -0.53, "ωB97M-V": -0.48}], "agreement": {"margin": 0.03, "all methods but RPBE": {"on_each_member's_sign": {"agree": 2, "disagree": 0}, "on_each_pair's_order": {"agree": 0, "disagree": 0, "too_close_to_tell": 1}}, "all methods": {"on_each_member's_sign": {"agree": 2, "disagree": 0}, "on_each_pair's_order": {"agree": 0, "disagree": 1}}, "rev-vdW-DF2 against r²SCAN+rVV10": {"on_each_member's_sign": {"agree": 2, "disagree": 0}, "on_each_pair's_order": {"agree": 0, "disagree": 0, "too_close_to_tell": 1}, "mean_difference": -0.02, "mean_absolute_difference_as_percent_of_the_mean_size": 8.1, "mean_absolute_difference_in_changes_between_members_as_percent_of_their_mean_size": 160.0}, "HSE06-D3(BJ) against r²SCAN+rVV10": {"on_each_member's_sign": {"agree": 2, "disagree": 0}, "on_each_pair's_order": {"agree": 1, "disagree": 0}, "mean_difference": 0.005, "mean_absolute_difference_as_percent_of_the_mean_size": 3.0, "mean_absolute_difference_in_changes_between_members_as_percent_of_their_mean_size": 60.0}, "ωB97M-V against r²SCAN+rVV10": {"on_each_member's_sign": {"agree": 2, "disagree": 0}, "on_each_pair's_order": {"agree": 0, "disagree": 0, "too_close_to_tell": 1}, "mean_difference": 0.005, "mean_absolute_difference_as_percent_of_the_mean_size": 7.1, "mean_absolute_difference_in_changes_between_members_as_percent_of_their_mean_size": 140.0}, "RPBE against r²SCAN+rVV10": {"on_each_member's_sign": {"agree": 2, "disagree": 0}, "on_each_pair's_order": {"agree": 0, "disagree": 1}, "mean_difference": 0.26, "mean_absolute_difference_as_percent_of_the_mean_size": 52.5, "mean_absolute_difference_in_changes_between_members_as_percent_of_their_mean_size": 320.0}}}]}